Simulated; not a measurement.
{"formula": "NaTl2SnBr5", "space_group": "Cmc2_1", "property": "relaxed structure and formation energy", "method": {"name": "r²SCAN+rVV10", "program": "our DFT code"}, "notes": ["The values with spin–orbit coupling rest on a further run, with no atom moved. All the others leave it out. In our tests on six compounds, our DFT code and VASP differed by 0.01 eV per atom on average in the coupling's effect on the formation energy.", "The hull is built from a list of measured and predicted phases of these elements, in the same method. Most of those were relaxed by a learned potential and then loosely by DFT, which in a few left the potential's cell as it was.", "Without spin–orbit coupling, which lowers free atoms of Tl, Pb, Bi and Po, the cohesive energy is too high.", "A label such as Tl1 counts that element's sites, in the structure's order.", "The formation energy is relative to bcc Na, hcp Tl, grey Sn and solid Br₂.", "Our list of phases has no other structure of this formula, so none was compared.", "Without spin–orbit coupling, the gap in r²SCAN+rVV10 of a halide of Tl or Pb is typically about 10% too narrow."], "structure": {"cell": {"a": 4.465, "b": 18.742, "c": 14.048}, "sites": [["Na", "4a", 0, 0.2188, 0], ["Tl", "4a", 0, 0.1114, 0.3397], ["Tl", "4a", 0, 0.1489, 0.72], ["Sn", "4a", 0, 0.467, 0.5696], ["Br", "4a", 0, 0.0671, 0.9484], ["Br", "4a", 0, 0.278, 0.3583], ["Br", "4a", 0, 0.3232, 0.6408], ["Br", "4a", 0, 0.3722, 0.017], ["Br", "4a", 0, 0.4862, 0.2607]], "relaxed_in": "r²SCAN+rVV10", "before_relaxation": {"source": "a calculated one from the Alexandria database", "space_group": "Cmc2_1", "cell": {"a": 4.621, "b": 18.848, "c": 14.836}, "sites": [["Na", "4a", 0, 0.2205, 0], ["Tl", "4a", 0, 0.1063, 0.3625], ["Tl", "4a", 0, 0.1514, 0.7325], ["Sn", "4a", 0, 0.4628, 0.5775], ["Br", "4a", 0, 0.0642, 0.96], ["Br", "4a", 0, 0.2763, 0.3605], ["Br", "4a", 0, 0.3163, 0.6308], ["Br", "4a", 0, 0.3755, 0.0257], ["Br", "4a", 0, 0.4922, 0.261]]}}, "values": {"formation_energy_eV_per_atom": -1.043, "energy_above_hull_meV_per_atom": 70, "cohesive_energy_eV_per_atom": 2.9, "band_gap_eV": 2.1, "gap_is_direct": true, "least_direct_gap_eV": 2.1, "density_g_per_cm3": 5.37, "volume_Å3_per_atom": 32.66, "magnetic_order": "none", "formation_energy_with_spin_orbit_eV_per_atom": -1.0, "band_gap_with_spin_orbit_eV": 2.04, "least_direct_gap_with_spin_orbit_eV": 2.06, "dimensions_of_bonding": 3, "is_polar": true, "nearest_neighbours_Å": {"Sn–Br": 2.82, "Na–Br": 2.89, "Tl–Br": 3.13}, "neighbours": {"Na": "6 Br at 2.89 to 3.09 Å [NaBr₆ octahedron, angles 82 to 102°]", "Tl1": "8 Br at 3.13 to 3.78 Å", "Tl2": "8 Br at 3.26 to 3.64 Å", "Sn": "5 Br at 2.82 to 3.10 Å [distorted SnBr₅ trigonal bipyramid]", "Br1": "2 Sn at 2.88 Å, 1 Na at 2.93 Å and 2 Tl at 3.56 and 3.68 Å", "Br2": "2 Na at 2.99 Å and 3 Tl (1 at 3.13 and 2 at 3.26 Å)", "Br3": "1 Sn at 2.87 Å, 2 Na at 3.09 Å and 1 Tl at 3.45 Å", "Br4": "1 Na at 2.89 Å, 1 Sn at 3.10 Å and 4 Tl (2 at 3.36 and 2 at 3.64 Å)", "Br5": "1 Sn at 2.82 Å and 4 Tl (2 at 3.42 and 2 at 3.43 Å)"}, "lowest_mixture_of_other_formulas": [{"formula": "Tl3SnBr5", "space_group": "P2_12_12_1", "share_of_atoms": 0.6, "formation_energy_eV_per_atom": -0.927, "structure_is_by_analogy": true}, {"formula": "NaBr", "space_group": "Fm-3m", "share_of_atoms": 0.222, "formation_energy_eV_per_atom": -1.8, "structure_is_from": "the Materials Project"}, {"formula": "TlSn2Br5", "space_group": "I4/mcm", "share_of_atoms": 0.178, "formation_energy_eV_per_atom": -0.884, "structure_is_from": "the Materials Project"}], "energy_above_that_mixture_meV_per_atom": 70}, "notes_on_the_results": {"notes": ["DFT reaches this structure both by itself and after a learned potential has taken the relaxation's first steps. No distortion of lower symmetry was looked for, except any that an order of spins or orbitals brings, so the crystal may be unstable against one.", "Through its 6 Br, Na shares a face with 1 Tl, edges with 2 Na, 5 Tl and 2 Sn, and corners with 5 Tl and 1 Sn. Through its 8 Br, Tl1 shares faces with 3 Tl, edges with 3 Na, 3 Tl and 4 Sn, and corners with 3 Na and 4 Tl. Through its 8 Br, Tl2 shares faces with 1 Na and 3 Tl, edges with 2 Na, 3 Tl and 2 Sn, and corners with 2 Na, 4 Tl and 3 Sn. Through its 5 Br, Sn shares edges with 2 Na and 6 Tl, and corners with 1 Na, 3 Tl and 2 Sn (Sn–Br–Sn 102°).", "No moments survive from a start with parallel spins.", "The band gap is direct, at the zone-boundary point k = (0.5, 0.5, 0). The conduction bands are as low at a point near k = (0.51, 0.03, 0), to within 0.01 eV. Here k is in the reciprocal axes of the conventional cell."], "on_the_method": {"known_error": "On compounds with a large volume per atom in our tests, it missed measured formation enthalpies by 0.06 eV per atom and volumes by 1.7% on average. Its competing phases and elements may have used any of our builds. Put on one zero, their energies agreed within 0.13 meV per atom in nine of ten, but about one magnetic run in fifty ended in another state."}}, "run_times": {"relaxation_and_ground_state": ["The learned potential PET-MAD, first guess at the structure, which DFT may not use (18 atoms): 13 s on 4 vCPUs (AMD EPYC).", "Our DFT code, r²SCAN+rVV10 single point, 3 runs (18 atoms): from 22 s (12 k-points) to 93 s (20 k-points, spin-polarised) on 4 vCPUs (Intel Xeon), summing to 3.4 min.", "Our DFT code, r²SCAN+rVV10 relaxation, 3 runs (18 atoms): from 14 s (12 k-points, 7 steps) to 37 s (20 k-points, 10 steps) on 16 vCPUs, summing to 71 s.", "Our DFT code, r²SCAN+rVV10 single point with band energies, 3 runs (18 atoms, 20 k-points): from 10 s (bands at 14 k-points) to 37 s (bands at 54 k-points) on 16 vCPUs, summing to 60 s.", "Our DFT code, r²SCAN+rVV10+SOC single point with band energies (18 atoms, 12 k-points, bands at 13 k-points): 29 s on 16 vCPUs (Intel Xeon).", "Together these used 57 vCPU-minutes."]}}